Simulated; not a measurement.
{"formula": "WCo", "space_group": "R-3m", "property": "electric field gradients and quadrupole couplings", "method": {"name": "r²SCAN", "program": "dft", "known_error": "In our tests on 74 crystals, none a known magnet or with a U, 83 quadrupole couplings lay typically 10% from the measured ones, but small ones can be far off, and in four salts with nearly degenerate d orbitals Fe's Mössbauer splittings were mostly 1.6 to 3 times too large."}, "notes": ["The gradients are for atoms at rest. Vzz is the tensor's principal value of largest size. A coupling is the size of eQVzz/h, for the isotope's tabulated quadrupole moment Q (Stone, IAEA, INDC(NDS)-0833, 2021). A site's number counts its element's sites in the structure's order.", "Spin–orbit coupling is left out, which can move the gradients at and beside W. In our tests it moved some heavy elements' by next to nothing, and Bi's in Bi₂Se₃ by over half.", "The remaining notes are on the crystal's structure and ground state.", "r²SCAN puts the magnetic metals Cr, Fe and Co too low in energy beside many of their compounds, so one that has been made can seem unstable, most of all where that element is among its competing phases.", "r²SCAN can give a metal moments that are too large, or that the real one lacks, and can choose the wrong order."], "caution": "Some of these results are doubtful; see the notes after them.", "structure": {"cell": {"a": 4.764, "c": 51.144}, "sites": [["W", "3a", 0, 0, 0], ["W", "6c", 0, 0, 0.0836], ["W", "6c", 0, 0, 0.1737], ["W", "6c", 0, 0, 0.2252], ["W", "6c", 0, 0, 0.2745], ["W", "6c", 0, 0, 0.3267], ["W", "6c", 0, 0, 0.4182], ["Co", "3b", 0, 0, 0.5], ["Co", "18h", 0.1635, 0.8365, 0.6271], ["Co", "18h", 0.1654, 0.8346, 0.1287]], "relaxed_in": "r²SCAN", "starting_structure": "a guess, made by putting other elements into another crystal's structure, and relaxing or resizing it with learned potentials"}, "values": {"sites": {"W1": {"Vzz_1e21_V_per_m2": 1.16, "asymmetry": 0.87}, "W2": {"Vzz_1e21_V_per_m2": -2.97, "asymmetry": 0.68}, "W3": {"Vzz_1e21_V_per_m2": -2.74, "asymmetry": 0.26}, "W4": {"Vzz_1e21_V_per_m2": 3.91, "asymmetry": 0.18}, "W5": {"Vzz_1e21_V_per_m2": -1.84, "asymmetry": 0.77}, "W6": {"Vzz_1e21_V_per_m2": 2.77, "asymmetry": 0.53}, "W7": {"Vzz_1e21_V_per_m2": 3.24, "asymmetry": 0.7}, "Co1": {"Vzz_1e21_V_per_m2": -1.91, "asymmetry": 0.76, "Vzz_axis": "at right angles to c", "isotope": "59Co", "quadrupole_coupling_size_MHz": 19.4, "highest_NQR_line_MHz": 3.9}, "Co2": {"Vzz_1e21_V_per_m2": 1.57, "asymmetry": 0.26, "Vzz_axis": "at right angles to c", "isotope": "59Co", "quadrupole_coupling_size_MHz": 16.0, "highest_NQR_line_MHz": 3.4}, "Co3": {"Vzz_1e21_V_per_m2": -1.82, "asymmetry": 0.66, "isotope": "59Co", "quadrupole_coupling_size_MHz": 18.4, "highest_NQR_line_MHz": 3.77}}}, "ground_state": {"method": "r²SCAN", "program": "dft", "energy_above_hull_meV_per_atom": 94, "magnetic_order": "ferrimagnetic"}, "notes_on_the_results": {"notes": ["By Löwdin's projections, Co1's d orbitals hold 7.67 electrons, and dxy + dx²−y² − (dxz + dyz)/2 − dz² is −0.07, with z along the axis of Vzz; Co2's d orbitals hold 7.83 electrons, and dxy + dx²−y² − (dxz + dyz)/2 − dz² is +0.02, with z along the axis of Vzz; Co3's d orbitals hold 7.75 electrons, and dxy + dx²−y² − (dxz + dyz)/2 − dz² is −0.06, with z along the axis of Vzz. These counts move charge from anions to cations, so they compare only between sites with like neighbours, and to about 0.03 electron. A positive imbalance makes Vzz more positive, but uneven p orbitals, which aren't counted, often outweigh it.", "At W1, W2, W3, W4, W5, W6 and W7, a coarser mesh of k-points may change the gradient by up to a quarter, or by 0.04 × 10²¹ V/m² where it is small.", "We haven't compared a gradient at W1, W2, W3, W4, W5, W6 and W7 with measurement, so the known error doesn't cover it.", "The gradients are those of the magnetic state, whose order, uneven filling of the orbitals or slight distortion can give a site a gradient or an asymmetry that the structure's symmetry forbids. Where it makes a site's atoms differ, the largest is given. Vzz runs from +1.33 to +1.57 at Co2 and from −1.82 to −0.95 at Co3. An NQR line leaves out the hyperfine field of that order, which would split it.", "Where the asymmetry is near 1, Vzz's sign and axis say little.", "The remaining notes are on the crystal's structure and ground state.", "In its magnetic order, a distortion strains the crystal by up to 0.8% and shifts atoms by up to 0.04 Å, which is averaged out in the structure that is given."]}, "run_times": {"this_property": ["r²SCAN single point with electric field gradients (26 atoms, 363 k-points, spin-polarised): 31 min on 32 vCPUs (Intel Xeon).", "r²SCAN single point with electric field gradients (26 atoms, 162 k-points, spin-polarised): 13 min on 16 vCPUs (Intel Xeon).", "r²SCAN single point, with its SCF unconverged (26 atoms, 288 k-points, spin-polarised): 23 min on 16 vCPUs (Intel Xeon).", "r²SCAN single point (26 atoms, 288 k-points, spin-polarised): 32 min on 32 vCPUs (Intel Xeon).", "Together these used 43 vCPU-hours."]}}